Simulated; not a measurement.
{"formula": "Y4N3S", "space_group": "R-3m", "property": "orbital make-up of the electronic states", "method": {"name": "r²SCAN, with Löwdin's projections of the states", "program": "our DFT code", "known_error": "In our tests on 61 crystals, our DFT code and VASP agreed within 0.05 eV on a centre and 1 point on a share nine times in ten, but another choice of orbitals often changes a share by 10 to 60% of itself, and typically moves a centre by 0.1 eV, or by 0.3 for an early metal's d and 0.7 for a metal's p."}, "notes": ["Our DFT code projects the states on free atoms' orbitals, made orthogonal by Löwdin's method, and our own script averages over energy, so counts and shares are approximate.", "A shell's centre is the mean energy of the middle 80% of its filled states, over all its element's atoms, and its marks are the means around their 10% and 90% points. Its count includes its share of the bonds, so a formally empty shell has one too.", "What a shell has below the lowest energy that is counted, as in the 2s bands of N, O and F, is left out, so its count can be short.", "Energies are from the Fermi level, and states are counted down to −12 eV. A shell may have gaps between its marks, so its centre is a mean and needn't be a level. Weight in a distant band can pull a mark far out, and the centre too.", "Densities of states are of both spins, and are converged to about 5%, except beside narrow peaks and in dips. Those at the Fermi level are averaged over about 0.1 eV, so beside a steep edge they take in its tail.", "The rest of the states lies in shells that aren't named, such as most elements' outer s, or in no orbital, as between the atoms. Most metals' empty p shells aren't projected on, so their neighbours' counts and shares take in part of that weight.", "The d shell of Y is wide enough to take in part of the neighbours' states, so its weight in the filled states and at the Fermi level can be too high."], "structure": {"cell": {"a": 3.54, "c": 35.736}, "sites": [["Y", "6c", 0, 0, 0.1141], ["Y", "6c", 0, 0, 0.3712], ["N", "3a", 0, 0, 0], ["N", "6c", 0, 0, 0.2529], ["S", "3b", 0, 0, 0.5]], "relaxed_in": "r²SCAN", "starting_structure": "a calculated one from the Alexandria database"}, "values": {"filled_shells": {"Y 4d": {"electrons_per_atom": 1.6, "centre_eV": -3.79, "lower_mark_eV": -5.6, "upper_mark_eV": -1.1}, "N 2p": {"electrons_per_atom": 4.2, "centre_eV": -3.72, "lower_mark_eV": -4.8, "upper_mark_eV": -3.0}, "S 3p": {"electrons_per_atom": 4.7, "centre_eV": -5.04, "lower_mark_eV": -6.3, "upper_mark_eV": -3.4}}, "states_at_the_fermi_level_per_eV_per_atom": 0.17, "mean_states_per_eV_per_atom_in_ranges_from_the_fermi_level": {"−1.5 to 0 eV": 0.083, "−0.3 to 0 eV": 0.14, "0 to 0.3 eV": 0.22, "0 to 1.5 eV": 0.3}, "shares_at_the_fermi_level_percent": {"Y 4d": 82, "N 2p": 12, "S 3p": 2, "the rest": 4}, "states_at_the_fermi_level_per_eV_per_atom_of_its_element": {"Y 4d": 0.28, "N 2p": 0.053, "S 3p": 0.032}}, "ground_state": {"method": "r²SCAN", "program": "our DFT code", "energy_above_hull_meV_per_atom": 1, "magnetic_order": "none"}, "notes_on_the_results": {"notes": ["Within 1.5 eV of the Fermi level the density of states, per eV and atom and averaged over about 0.1 eV, is highest (0.37) at +0.90 eV. Unaveraged, it is under 0.002, as in a gap or a very light band, from about −2.33 to −1.28 eV."]}, "run_times": {"this_property": ["Our DFT code, r²SCAN single point with density of states (8 atoms, 12×12×12 k-mesh, 21×21×21 k-mesh for the density of states): 30 s on 16 vCPUs (AMD EPYC)."]}}